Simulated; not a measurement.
{"formula": "In3UPu2Te6", "space_group": "C2/m", "property": "magnetic ordering temperature, exchange couplings and magnons", "method": {"name": "r²SCAN linear response, with a classical Monte Carlo", "program": "The DFT code and UppASD 6.0.2", "known_error": "Our tests had too few crystals with such spins to give its error."}, "notes": ["These values belong to the calculated collinear order, which may well not be the real one, and another order would have others.", "Because of the f moments of Pu and U, none of the figures below is given as a value.", "The spins are turned slightly, with all the electrons free to relax, and the energy is mapped on E = −Σ J e·e over pairs of unit vectors, so a positive J favours parallel spins.", "The response is on a k-mesh of 135 points, with 252 empty bands and a smearing of 0.1 eV.", "The Curie–Weiss temperature is much rougher than an ordering temperature, and can have the wrong sign where couplings compete.", "The remaining notes are on the crystal's structure and ground state.", "A partly filled 5f shell has several states in r²SCAN, and a calculation can end in one that is up to 0.1 eV per atom above the lowest, with another gap and another ranking of the magnetic orders.", "The ground state's moments on uranium and plutonium are the spins alone, without the orbital moments that spin–orbit coupling brings. The real moments on uranium and plutonium, and their order, may be quite different, or they may vanish.", "Spin–orbit coupling, which is left out, splits the 5f bands of uranium and plutonium, and may change the band gap markedly.", "r²SCAN+rVV10 can choose the wrong magnetic order, or give one to a crystal that really has none."], "caution": "Some of these results are doubtful; see the notes after them.", "values": {"neel_temperature_K": null}, "structure": {"cell": {"a": 7.74, "b": 13.435, "c": 8.419, "beta": 107.89}, "sites": [["In", "2a", 0, 0, 0], ["In", "4g", 0, 0.3335, 0], ["U", "2d", 0, 0.5, 0.5], ["Pu", "4h", 0, 0.1665, 0.5], ["Te", "4i", 0.2426, 0, 0.7254], ["Te", "8j", 0.2419, 0.3337, 0.7262]], "relaxed_in": "r²SCAN+rVV10", "starting_structure": "a calculated one from the Alexandria database"}, "ground_state": {"method": "r²SCAN+rVV10", "program": "dft", "energy_above_hull_meV_per_atom": 64, "magnetic_order": "antiferromagnetic"}, "notes_on_the_results": {"notes": ["In this calculation it is an insulator, with a gap of 0.24 eV. That is judged on a k-mesh, between whose points so narrow a gap may close. Its spins are U 2.84 and Pu 5.12 μB, with what they induce around them. Spin–orbit coupling is left out, and the functional describes the f moments of Pu and U badly, so what follows may be far from the truth.", "The chief couplings in meV, each with the first atom's number of such neighbours and how their spins lie: U–Pu +7.29 (4 at 4.47 Å, parallel), +4.38 (2 at 4.47 Å, opposed), +0.44 (4 at 8.95 Å, opposed), +0.13 (2 at 8.95 Å, opposed); Pu–Pu −4.39 (1 at 4.47 Å, parallel), +0.34 (2 at 4.47 Å, opposed), −0.20 (4 at 8.42 Å, half opposed). They are chosen by strength, number and nearness, and the strongest left out is Pu–Pu −1.04 (2 at 13.07 Å, opposed), −0.55 (2 at 13.07 Å, opposed).", "All of one atom's couplings add up to: U +19.4, Pu +4.46 meV. In such a sum each counts as positive where it favours this order. The model fades them out between 7 and 14 Å, and each sum is of the faded ones, though the chief couplings are given whole. In the model, parallel spins lie 6.1 meV per spin below this order, with the structure held.", "Cooled in UppASD, the model ends in another collinear order, 7.9 meV per spin below this order. That gain is 62.6% of the cooled state's energy. In that state the U–Pu pairs at 4.47 Å that are opposed in this order have a mean cosine of +1.00, and the U–Pu pairs at 8.95 Å that are opposed in this order have a mean cosine of +1.00.", "In a classical Monte Carlo (UppASD) the cooled state orders at 65 K, against 105 K in mean field. That state isn't the collinear order that was calculated. Couplings from small turns may not hold so far from the calculated order, so they suggest only that turning some spins would lower it. The Curie–Weiss temperature is +52 K for these classical spins.", "In our tests this response put near neighbours' couplings up to about 4 meV too far in favour of the order that it started from. With couplings as weak as these, that can decide whether the order is stable, and raise its temperature and its magnons' energies and speeds.", "With the same couplings, quantum spins that all had one S would have mean-field and Curie–Weiss temperatures (S + 1)/S times as large as these classical ones. But the model's moments differ in size, and if the real spins do too, no such factor holds.", "The remaining notes are on the crystal's structure and ground state.", "In its magnetic order, a distortion shifts atoms by up to 0.01 Å, which is averaged out in the structure that is given.", "In r²SCAN+rVV10, a gap as narrow as this crystal's is often half the real one, or less."]}, "run_times": {"this_property": ["r²SCAN single point (24 atoms, 24 k-points, spin-polarised, light settings): 5.3 min on 16 vCPUs (AMD EPYC).", "r²SCAN single point with exchange couplings (24 atoms, 135 k-points, spin-polarised): 2.3 h on 32 vCPUs (Intel Xeon).", "UppASD, classical Heisenberg Monte Carlo temperature scan with the model's ground state (6 spins and 270 couplings per cell, supercells of some thousands of spins): 59 s on 16 vCPUs (AMD EPYC).", "Together these used 75 vCPU-hours."]}}